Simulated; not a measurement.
{"formula": "CoPO4", "space_group": "I-4", "property": "Bader charges", "method": {"name": "r²SCAN+U (U = 2.3 eV on Co), with Bader's analysis of the density", "program": "our DFT code", "known_error": "In our tests on over 100 crystals, our DFT code's and VASP's mean charges of an element differed by 0.01 e in the median, and by about 0.3 e at most, in perchlorates, where our DFT code's match a calculation with all the electrons."}, "notes": ["A Bader charge is not an oxidation state: in a salt it's usually smaller, and in an alloy it also counts how the atoms share the space.", "Our own script averages the atoms' charges, and gives any maximum of the density on a bond between two like atoms of a non-metal or metalloid to those atoms.", "The remaining notes are on the crystal's structure and ground state.", "In our tests on oxides, the gap in r²SCAN with a U missed measured ones by 0.5 eV on average, and was about as often too wide as too narrow.", "r²SCAN+U can choose the wrong magnetic order, or give one to a crystal that really has none."], "caution": "The crystal's structure or ground state is in some doubt; see the notes after the results.", "values": {"mean_charges_e": {"Co": 1.79, "P": 3.89, "O": -1.42}, "mean_basin_volumes_Å3": {"Co": 10.0, "P": 2.8, "O": 18.3}}, "structure": {"cell": {"a": 4.818, "c": 7.911}, "sites": [["Co", "2a", 0, 0, 0], ["P", "2c", 0, 0.5, 0.25], ["O", "8g", 0.1359, 0.2743, 0.1404]], "relaxed_in": "r²SCAN+U (U = 2.3 eV on Co)", "starting_structure": "a calculated one from the Open Quantum Materials Database"}, "ground_state": {"method": "r²SCAN+U", "program": "our DFT code", "energy_above_hull_meV_per_atom": 63, "magnetic_order": "antiferromagnetic"}, "notes_on_the_results": {"notes": ["The basins leave out 6% of the cell, where the density is under 0.001 electrons per bohr³.", "The remaining notes are on the crystal's structure and ground state.", "Another structure of this formula, one from the Materials Project in space group Cmcm, lies 48 meV per atom below the crystal.", "Another structure of this formula, one from the Materials Project in space group Pnma, lies 41 meV per atom below the crystal."]}, "run_times": {"this_property": ["Our DFT code, r²SCAN+U single point with Bader charges (12 atoms, 216 k-points, spin-polarised): 61 s on 4 vCPUs (Intel Xeon)."]}}